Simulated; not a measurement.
{"formula": "MnTi3S8", "space_group": "R-3m", "property": "one free layer's structure and bands, and the energy to peel it off the crystal", "method": {"name": "r²SCAN+rVV10, with HSE06 for the gap that is marked so", "program": "dft", "known_error": "Layers with moments or a Hubbard U are all but untested against measurement, and in our tests of r²SCAN+rVV10 on others its exfoliation energies lay within the wide scatter of measurements for three crystals and 35% under the one measurement for a fourth, the gaps of 11 monolayers were on average a fifth narrower than tunnelling spectra give on a substrate (which itself narrows them), and the ionisation energies of three dichalcogenides were within 0.15 eV of the usual values on a substrate, so that with the narrow gaps their affinities came out 0.4 to 0.6 eV too large, while wide-gap BN's ionisation energy was 1.5 eV too small. Those tests were all without HSE06."}, "notes": ["The gap is called direct or indirect in the zone of the layer's magnetic cell.", "The layer's values leave out spin–orbit coupling.", "The free layer keeps the order of spins that it has within the crystal, and no other was tried.", "The shortest contact between the crystal's layers is S–S.", "The layer was relaxed with about 14 Å of vacuum between its images, keeping its symmetry, and wasn't tested for distortions or unstable vibrations. Its cell is converged to about 0.3% by its stress, with any steps made between relaxations in fixed cells.", "The space group and the ground state are the bulk crystal's, as are the sizes of the errors in the later notes, though their warnings about the method hold for the layer too.", "The remaining notes are on the crystal's structure and ground state.", "r²SCAN+rVV10 can give a metal moments that are too large, or that the real one lacks, and can choose the wrong order."], "caution": "Some of these results are doubtful; see the notes after them.", "structure": {"free_layer": {"layer_group_in_its_standard_setting": "p-3m1", "cell": {"a": 6.769, "b": 11.715, "gamma": 90.0}, "columns": ["element", "x", "y", "height_Å", "moment_within_its_sphere_μB"], "atoms": [["Mn", 0.0, 0.0, 0.0, -2.92], ["Mn", 0.5, 0.5, 0.0, 2.92], ["Ti", 0.0, 0.5, 0.0, 0.01], ["Ti", 0.25, 0.25, 0.0, 0.0], ["Ti", 0.25, 0.75, 0.0, 0.0], ["Ti", 0.5, 0.0, 0.0, -0.01], ["Ti", 0.75, 0.25, 0.0, 0.0], ["Ti", 0.75, 0.75, 0.0, 0.0], ["S", 0.0, 0.6667, -1.412, 0.0], ["S", 0.5, 0.1667, -1.412, 0.0], ["S", 0.0, 0.1624, -1.391, 0.03], ["S", 0.2435, 0.9189, -1.391, 0.02], ["S", 0.2565, 0.4189, -1.391, -0.02], ["S", 0.5, 0.6624, -1.391, -0.03], ["S", 0.7435, 0.4189, -1.391, -0.02], ["S", 0.7565, 0.9189, -1.391, 0.02], ["S", 0.0, 0.8376, 1.391, 0.03], ["S", 0.2435, 0.0811, 1.391, 0.02], ["S", 0.2565, 0.5811, 1.391, -0.02], ["S", 0.5, 0.3376, 1.391, -0.03], ["S", 0.7435, 0.5811, 1.391, -0.02], ["S", 0.7565, 0.0811, 1.391, 0.02], ["S", 0.0, 0.3333, 1.412, 0.0], ["S", 0.5, 0.8333, 1.412, 0.0]], "relaxed_in": "r²SCAN+rVV10"}, "bulk_crystal": {"cell": {"a": 6.766, "c": 17.744}, "sites": [["Mn", "3a", 0, 0, 0], ["Ti", "9e", 0.5, 0, 0], ["S", "6c", 0, 0, 0.2539], ["S", "18h", 0.1624, 0.8376, 0.0785]], "relaxed_in": "r²SCAN+rVV10", "starting_structure": "a calculated one from the Alexandria database"}}, "values": {"exfoliation_energy_meV_per_Å2": 18.6, "exfoliation_energy_meV_per_atom": 61, "exfoliation_energy_from_a_better_stacking_meV_per_Å2": 20.9, "layer_band_gap_eV": 0.19, "layer_gap_is_direct": true, "layer_valence_top_at": "Γ", "layer_conduction_bottom_at": "Γ", "layer_band_gap_hse06_eV": 0.56, "layer_ionisation_energy_eV": 6.01, "layer_electron_affinity_eV": 5.82, "layer_magnetic_order": "antiferromagnetic", "layer_thickness_between_outermost_nuclei_Å": 2.82, "layer_strain_when_freed_percent": 0.0, "layer_spacing_in_the_crystal_Å": 5.91, "shortest_contact_between_layers_Å": 3.65}, "ground_state": {"method": "r²SCAN+rVV10", "program": "dft", "energy_above_hull_meV_per_atom": 29, "magnetic_order": "antiferromagnetic"}, "notes_on_the_results": {"notes": ["By an estimate from runs of rigid layers, the crystal would gain 2.4 meV/Å² by sliding its layers to another stacking.", "Where the edges lie is less sure than the gap, since other valleys may come close.", "In HSE06, by the DFT code, at the same positions and without spin–orbit coupling, the layer's gap is 0.56 eV. The crystal's gap in HSE06 is 0.40 eV.", "The cell given is the layer's magnetic one, with 2 times the area of its chemical cell.", "r²SCAN can give a metal moments that the real one lacks, so the layer's may be false, and so may the gap that it has with them.", "The remaining notes are on the crystal's structure and ground state.", "The crystal's relaxation began in space group C2/m with 12 atoms in the primitive cell, and ended within 0.03 Å of the higher symmetry of space group R-3m.", "A non-collinear magnetic order, of which none was calculated, is likely to be lower.", "The ground state's bands, in r²SCAN+rVV10, touch or overlap only slightly, and that functional can close a real gap."]}, "run_times": {"this_property": ["r²SCAN+rVV10 single point, 11 runs (24 atoms, spin-polarised): from 22 s (15 k-points, cell with vacuum) to 1.8 min (440 k-points) on 16 vCPUs (AMD EPYC), summing to 13 min.", "r²SCAN+rVV10 relaxation in a fixed cell (24 atoms, 40 k-points, spin-polarised, cell with vacuum, 3 steps): 41 s on 16 vCPUs (AMD EPYC).", "r²SCAN+rVV10 single point with band energies, 2 runs (24 atoms, 15 k-points, spin-polarised, cell with vacuum): 41 s (bands at 17 k-points) and 76 s (bands at 55 k-points) on 16 vCPUs (AMD EPYC).", "HSE06 single point with band energies, 4 runs (24 atoms, spin-polarised): from 77 s (4 k-points, bands at 3 k-points, cell with vacuum) to 1.8 min (4 k-points, bands at 6 k-points, cell with vacuum) on 32 vCPUs (AMD EPYC), summing to 5.8 min.", "PBEsol+U single point, 12 runs (24 atoms, spin-polarised): from 18 s (8 k-points) to 47 s (4 k-points, cell with vacuum) on 4 vCPUs (AMD EPYC), summing to 6.3 min.", "PBEsol+U search for the lowest filling of the orbitals, 2 runs (24 atoms, spin-polarised, light settings): 37 s (8 k-points) and 1.8 min (4 k-points, cell with vacuum) on 4 vCPUs (AMD EPYC).", "HSE06 single point, 2 runs (24 atoms, 32 k-points, spin-polarised): 61 to 86 s each on 32 vCPUs (AMD EPYC).", "Together these used 9.2 vCPU-hours."]}}